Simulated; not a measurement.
{"formula": "Sc2Ru5GaSi2", "space_group": "P4/mbm", "property": "orbital make-up of the electronic states", "method": {"name": "r²SCAN, with Löwdin's projections of the states", "program": "our DFT code", "known_error": "In our tests on 61 crystals, our DFT code and VASP agreed within 0.05 eV on a centre and 1 point on a share nine times in ten, but another choice of orbitals often changes a share by 10 to 60% of itself, and typically moves a centre by 0.1 eV, or by 0.3 for an early metal's d and 0.7 for a metal's p."}, "notes": ["Our DFT code projects the states on free atoms' orbitals, made orthogonal by Löwdin's method, and our own script averages over energy, so counts and shares are approximate.", "A shell's centre is the mean energy of the middle 80% of its filled states, over all its element's atoms, and its marks are the means around their 10% and 90% points. Its count includes its share of the bonds, so a formally empty shell has one too.", "Energies are from the Fermi level, and states are counted down to −12 eV, or −17 for Sc 3d, Ga 4s, Ga 4p and Si 3p. A shell may have gaps between its marks, so its centre is a mean and needn't be a level. Weight in a distant band can pull a mark far out, and the centre too.", "Densities of states are of both spins, and are converged to about 5%, except beside narrow peaks and in dips. Those at the Fermi level are averaged over about 0.1 eV, so beside a steep edge they take in its tail.", "The rest of the states lies in shells that aren't named, such as most elements' outer s, or in no orbital, as between the atoms. Most metals' empty p shells aren't projected on, so their neighbours' counts and shares take in part of that weight.", "The d shell of Sc is wide enough to take in part of the neighbours' states, so its weight in the filled states and at the Fermi level can be too high."], "structure": {"cell": {"a": 9.675, "c": 3.159}, "sites": [["Sc", "4g", 0.1715, 0.6715, 0], ["Ru", "2c", 0, 0.5, 0.5], ["Ru", "8j", 0.0692, 0.2038, 0.5], ["Ga", "2a", 0, 0, 0], ["Si", "4g", 0.3703, 0.8703, 0]], "relaxed_in": "r²SCAN", "starting_structure": "a calculated one from the Alexandria database"}, "values": {"filled_shells": {"Sc 3d": {"electrons_per_atom": 1.7, "centre_eV": -2.09, "lower_mark_eV": -5.2, "upper_mark_eV": -0.4}, "Ru 4d": {"electrons_per_atom": 7.5, "centre_eV": -2.28, "lower_mark_eV": -4.8, "upper_mark_eV": -0.5}, "Ga 4s": {"electrons_per_atom": 1.1, "centre_eV": -6.92, "lower_mark_eV": -8.1, "upper_mark_eV": -4.0}, "Ga 4p": {"electrons_per_atom": 2.2, "centre_eV": -3.03, "lower_mark_eV": -6.0, "upper_mark_eV": -0.8}, "Si 3p": {"electrons_per_atom": 2.6, "centre_eV": -4.2, "lower_mark_eV": -6.0, "upper_mark_eV": -1.6}}, "states_at_the_fermi_level_per_eV_per_atom": 0.63, "mean_states_per_eV_per_atom_in_ranges_from_the_fermi_level": {"−1.5 to 0 eV": 1.1, "−0.3 to 0 eV": 0.84, "0 to 0.3 eV": 0.41, "0 to 1.5 eV": 0.3}, "shares_at_the_fermi_level_percent": {"Ru 4d": 75, "Sc 3d": 10, "Si 3p": 3, "Ga 4p": 3, "the rest": 9}, "states_at_the_fermi_level_per_eV_per_atom_of_its_element": {"Sc 3d": 0.32, "Ru 4d": 0.95, "Ga 4s": 0.013, "Ga 4p": 0.17, "Si 3p": 0.11}}, "ground_state": {"method": "r²SCAN", "program": "our DFT code", "energy_above_hull_meV_per_atom": 0, "magnetic_order": "none"}, "notes_on_the_results": {"notes": ["Within 1.5 eV of the Fermi level the density of states, per eV and atom and averaged over about 0.1 eV, is highest (1.47) at −1.25 eV. Within 1.5 eV of the Fermi level it is lowest (0.12) at +0.90 eV."]}, "run_times": {"this_property": ["Our DFT code, r²SCAN single point with density of states (20 atoms, 176 k-points, 1,029-point k-mesh for the density of states): 61 s on 16 vCPUs (Intel Xeon)."]}}